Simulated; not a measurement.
{"property": "formation energy and charge levels of a defect in a 2D semiconductor or insulator", "host": "monolayer MoS₂ (2H) under 2% biaxial tension", "formula": "MoS2", "defect": "an adatom of Cl", "symbol": "Cl_ad", "series": ["Adatoms on monolayer MoS₂ under 2% biaxial tension, with what is put in changing", "Cl_ad in monolayer MoS₂, with the biaxial strain changing"], "method": "Plane-wave PAW DFT in our DFT code, on a free-standing monolayer that repeats only in its plane, with no symmetry and no vibrations. r²SCAN+rVV10 made 75 rough relaxations in a cell of 48 sites at one k-point, from different sites, remade bonds, random moves and net spins, and from the lowest neutral shapes among 120 relaxations in the learned potential PET-MAD and in another. r²SCAN+rVV10 relaxed the lowest few at each charge in the main cell of 108 sites at Γ, and HSE06, which has no dispersion here, relaxed the lowest few of those, and each charge's shape at the next. r²SCAN+rVV10 also tried HSE06's lowest. rev-vdW-DF2 relaxed only r²SCAN+rVV10's lowest, or failing that HSE06's. Each of these three functionals has its own lattice, which is strained and held. Forces were brought under 0.025 eV/Å. The charges from −2 to +2 were tried. The screened hybrid is a single point on HSE06's structure. It is r²SCAN with a share of exact exchange that follows the sheet's calculated screening, from 6% at short range to 100% at long range. Spin–orbit coupling is only in the values that name it, which are single points with any moment along the normal. Each listed charge's lowest state in the main cell was tested by our DFT code's search for lower electronic states. A charged cell is corrected to a lone defect by our own form of the dielectric-slab correction (after Komsa and others, Phys. Rev. X 4, 031044), with r²SCAN+rVV10's static polarisabilities and the far atoms' potentials.", "lab_check_and_known_error": "This kind missed its lab check for levels, sites and ionisation energies, and passed it for the type of doping. The levels were measured by tunnelling in Mo and W dichalcogenides on substrates, while these sheets are free, and are themselves uncertain by 0.1 to 0.35 eV. With spin–orbit shifts added, HSE06's one-electron levels missed 21 measured depths by 0.30 eV on average (14% of the gap, against a mark of 10%), mostly by being shallower, and ordered 87% of clearly different pairs rightly. Its charge transition levels missed 12 by 0.29 eV (15%), the screened hybrid's by 0.27 (14%), and both ordered only 55% rightly. HSE06 had the measured type of doping in 24 of 26 cases, and the site, shape or spin in 10 of 14, some of them measured on thicker crystals, and two hosts' ionisation energies missed by 3% on average. Before doubtful measurements were set aside those were 25 of 29, 10 of 15 and, for three hosts, 6%. No formation energy was checked against a measurement. In r²SCAN+rVV10, and mostly in Mo and W dichalcogenides, a cell about twice as large moved formation energies and levels by 0.02 eV on average (under 1% of the mean energy or gap), though a shallow carrier's can move by 0.2. In that functional VASP repeated 49 formation energies to 0.02 eV on average (0.7% of their mean size), and 99 levels to under 0.01 eV (0.3% of the gap). In 59 cases from across this kind, a search with three times the starts found an HSE06 state that was over 0.1 eV lower (4% of a typical gap) at 10 of 195 charges, by up to 0.85 eV, though at none in a Mo or W dichalcogenide.", "definitions": "A defect counts as named while its guests stay near their sites and no other atom leaves its own by most of a bond. Other defects of the same atoms, such as swaps, weren't searched in full. Charge transition levels are thermodynamic, between the lowest shapes and spins found at each charge, and include the weakly screened energy of charging a sheet in vacuum. Of the band gaps, only the screened hybrid's and G₀W₀'s have that energy too, so a level just beyond another method's edge (a negative depth) can be inside a free sheet's gap. The screened hybrid's depths can be a few tenths of an eV too large, as its gap is mostly wider than G₀W₀'s and lacks spin–orbit coupling. A substrate or a dielectric would narrow the gap, and make donors and acceptors shallower. A carrier spreads over the cell if its mean weight on the outer half of the atoms is over 60% of that on all. A charge that is only such a carrier isn't counted, and a method that doesn't hold a charge has no value for its levels. A defect that is positive at mid-gap acts as a donor, and one that is negative as an acceptor, while a neutral one may still be a deep trap. There two charges are given where a level lies within 0.1 eV, and a neutral defect's spread carrier counts as given up. The screening length is 2π times the in-plane polarisability. One-electron levels are Kohn–Sham eigenvalues above that method's valence band, aligned by the far atoms with no charge correction. They're among the ten bands on either side of the last filled one, less those that spread over the cell. Without spin or spin–orbit coupling each holds two electrons. HSE06's solid reservoirs have r²SCAN+rVV10's cells, which are scaled to its own minimum unless they hold layers, chains or molecules. In a limit that is rich in one of the host's elements, the monolayer sets the other's, and no further compound is considered. A method in which the monolayer is unstable against its elements has no such limits. Heights count from the bent sheet, and nearest atoms are in Å from the defect's middle, with z along the normal. Moments are Hirshfeld's. A small v is a vacancy.", "notes": ["At the charge +2, r²SCAN+rVV10 didn't hold a further hole at the defect.", "At the charge -2, r²SCAN+rVV10 didn't hold a further electron at the defect."], "host_values": {"lattice_constants_Å": {"HSE06": [3.213], "r²SCAN+rVV10": [3.236], "rev-vdW-DF2": [3.233]}, "bonds_in_HSE06_Å": {"Mo–S": [2.4]}, "band_gap_eV": {"HSE06": 1.75, "screened hybrid": 2.24, "r²SCAN+rVV10": 1.29, "rev-vdW-DF2": 1.31, "r²SCAN+rVV10 with spin–orbit coupling": 1.29}, "valence_band_from_the_vacuum_eV": {"HSE06": -6.28, "screened hybrid": -6.51, "r²SCAN+rVV10": -6.02, "rev-vdW-DF2": -6.06, "r²SCAN+rVV10 with spin–orbit coupling": -6.01}, "static_screening_length_in_r²SCAN+rVV10_Å": 43.9, "formation_energy_eV_per_formula_unit": {"HSE06": -2.88, "r²SCAN+rVV10": -2.74, "rev-vdW-DF2": -2.64}}, "formation_energy_when_neutral_eV": {"from Cl₂ gas": {"HSE06": 0.76, "r²SCAN+rVV10": 0.45, "rev-vdW-DF2": 0.42}}, "energy_released_as_the_free_neutral_atom_joins_the_sheet_eV": {"HSE06": 0.55, "r²SCAN+rVV10": 0.86, "rev-vdW-DF2": 1.0}, "charge_with_the_Fermi_level_at_mid_gap": {"HSE06": "0", "screened hybrid": "0", "r²SCAN+rVV10": "0", "rev-vdW-DF2": "0"}, "charges_stable_within_the_gap": {"HSE06": [1, 0, -1], "screened hybrid": [1, 0, -1]}, "charge_transition_levels": [{"transition": "(+1/0)", "from_the_vacuum_eV": {"HSE06": -5.78, "screened hybrid": -5.86, "r²SCAN+rVV10": -5.83, "rev-vdW-DF2": -5.92, "r²SCAN+rVV10 with spin–orbit coupling": -5.83}, "above_the_valence_band_eV": {"HSE06": 0.5, "screened hybrid": 0.65, "r²SCAN+rVV10": 0.18, "rev-vdW-DF2": 0.14, "r²SCAN+rVV10 with spin–orbit coupling": 0.18}, "below_the_conduction_band_eV": {"HSE06": 1.25, "screened hybrid": 1.59, "r²SCAN+rVV10": 1.11, "rev-vdW-DF2": 1.17, "r²SCAN+rVV10 with spin–orbit coupling": 1.11}}, {"transition": "(0/-1)", "from_the_vacuum_eV": {"HSE06": -4.91, "screened hybrid": -4.96, "r²SCAN+rVV10": -5.0, "rev-vdW-DF2": -5.14, "r²SCAN+rVV10 with spin–orbit coupling": -5.0}, "above_the_valence_band_eV": {"HSE06": 1.37, "screened hybrid": 1.54, "r²SCAN+rVV10": 1.01, "rev-vdW-DF2": 0.92, "r²SCAN+rVV10 with spin–orbit coupling": 1.01}, "below_the_conduction_band_eV": {"HSE06": 0.38, "screened hybrid": 0.7, "r²SCAN+rVV10": 0.28, "rev-vdW-DF2": 0.39, "r²SCAN+rVV10 with spin–orbit coupling": 0.28}}], "agreement_of_the_methods": "HSE06, r²SCAN+rVV10 and rev-vdW-DF2 agree on the sign of the formation energy from the elements, and span 0.34 eV, or 45% of the largest. HSE06, screened hybrid, r²SCAN+rVV10 and rev-vdW-DF2 agree on its charge at mid-gap. From the vacuum, the 4 functionals' (+1/0) levels span 0.14 eV, or 8% of HSE06's gap. From the vacuum, the 4 functionals' (0/-1) levels span 0.23 eV, or 13% of HSE06's gap.", "states": [{"charge": 1, "method": "HSE06", "net_spin_μB": 0, "structure": "One Cl lies 1.87 Å beyond the sheet's outer plane of atoms, in line with a site of S along the normal, with 1 S at 2.00 Å.", "Bader_charges_e": ["Cl -0.15"], "one_electron_levels_in_the_gap_eV": {"HSE06": ["1.63: empty, 42% on S, 36% on Mo, 22% on Cl"], "r²SCAN+rVV10 with spin–orbit coupling": ["0.99 (×2): empty"]}, "charge_correction_eV": 0.78, "nearest_atoms": ["Cl 0.00 0.00 3.40", "S 0.00 0.00 1.40", "S -1.62 2.81 1.54", "S 1.63 2.81 1.54", "S -3.25 0.00 1.54", "S 1.62 -2.81 1.54", "S 3.25 0.00 1.54", "S -1.62 -2.81 1.54"]}, {"charge": 0, "method": "HSE06", "net_spin_μB": 1, "structure": "One Cl lies 2.41 Å beyond the sheet's outer plane of atoms, in line with a site of S along the normal, with 1 S at 2.44 Å.", "largest_moments_μB": ["Cl 0.54", "S 0.20"], "Bader_charges_e": ["Cl -0.31"], "one_electron_levels_in_the_gap_eV": {"HSE06": ["0.11: up, filled, 49% on Mo, 39% on S, 11% on Cl", "1.47: down, empty, 42% on Cl, 33% on S, 26% on Mo"], "r²SCAN+rVV10 with spin–orbit coupling": ["0.18: filled", "0.94: empty"]}, "nearest_atoms": ["Cl 0.00 0.00 3.94", "S -0.01 0.00 1.49", "S 3.21 0.00 1.53", "S 1.60 -2.79 1.53", "S 1.60 2.79 1.53", "S -1.63 -2.79 1.53", "S -1.62 2.79 1.53", "S -3.24 0.00 1.53"]}, {"charge": -1, "method": "HSE06", "net_spin_μB": 0, "structure": "One Cl lies 2.40 Å beyond the sheet's outer plane of atoms, in a hollow, with 3 S at 3.02 Å. No covalent bond's length joins the Cl to the sheet.", "Bader_charges_e": ["Cl -0.69"], "one_electron_levels_in_the_gap_eV": {"HSE06": ["0.49 (×2): filled, 86% on Cl, 9% on S, 5% on Mo", "0.62: filled, 64% on Cl, 19% on S, 16% on Mo"], "r²SCAN+rVV10 with spin–orbit coupling": ["0.44 (×2): filled", "0.54 (×4): filled"]}, "charge_correction_eV": 0.97, "nearest_atoms": ["Cl 0.00 0.00 3.94", "S 1.60 0.92 1.55", "S -1.60 0.92 1.55", "S 0.00 -1.85 1.55", "Mo 0.00 1.84 0.01", "Mo 1.60 -0.93 0.01", "Mo -1.60 -0.93 0.01", "S 0.00 3.70 1.54", "S 3.21 -1.85 1.53", "S -3.21 -1.86 1.53"], "next_states_found": [{"higher_by_eV": {"HSE06": 0.14}, "net_spin_μB": 0, "structure": "One Cl lies 2.55 Å beyond the sheet's outer plane of atoms, in line with a site of Mo along the normal, with 3 S at 3.14 Å and 1 Mo at 4.08 Å. No covalent bond's length joins the Cl to the sheet."}]}], "run_times": ["r²SCAN+rVV10 single point in our DFT code (48 atoms): 21 s on 4 vCPUs (Intel Xeon).", "r²SCAN+rVV10 rough relaxations of the search, up to eight in turn, in our DFT code, 18 runs (49 atoms): 61 to 7,238 s each on 4 vCPUs (AMD EPYC 9755).", "relaxations with a learned potential, and not DFT (49 atoms): 12 s on one shared H100.", "relaxations with the learned potential PET-MAD, and not DFT (49 atoms): 77 s on 16 vCPUs (Intel Xeon).", "r²SCAN+rVV10 single point in our DFT code, 5 runs (108 to 109 atoms): 36 to 196 s each on 16 vCPUs (AMD EPYC 9755, Intel Xeon, Intel Xeon 6975P-C).", "r²SCAN+rVV10 relaxation in our DFT code, 8 runs (109 atoms): 60 to 10,662 s each on 16 vCPUs (AMD EPYC 9755, Intel Xeon 6975P-C).", "HSE06 single point in our DFT code (108 atoms): 9 s on one H200.", "HSE06 relaxation in our DFT code, 8 runs (109 atoms): 11 to 44 s each on one H100.", "HSE06 search for a lower electronic state in our DFT code, 3 runs (109 atoms): 29 to 41 s each on one H100.", "r²SCAN+rVV10 search for a lower electronic state in our DFT code, 3 runs (109 atoms): 221 to 401 s each on 16 vCPUs (AMD EPYC 9755, Intel Xeon 6975P-C).", "screened hybrid single point in our DFT code (108 atoms): 485 s on 16 vCPUs (AMD EPYC).", "screened hybrid single point with a search for a lower electronic state in our DFT code, 3 runs (109 atoms): 31 to 72 s each on one H100.", "rev-vdW-DF2 single point in our DFT code (108 atoms): 69 s on 16 vCPUs (Intel Xeon).", "rev-vdW-DF2 relaxation with a search for a lower electronic state in our DFT code, 3 runs (109 atoms): 67 to 170 s each on 16 vCPUs (AMD EPYC 9755, Intel Xeon 6975P-C).", "r²SCAN+rVV10 spin–orbit single point in our DFT code (108 atoms): 188 s on 32 vCPUs (Intel Xeon).", "r²SCAN+rVV10 spin–orbit single point with a search for a lower electronic state in our DFT code, 3 runs (109 atoms): 16 to 26 s each on one H100."]}